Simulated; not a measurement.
{"formula": "KAgBiF5", "space_group": "C2/c", "property": "orbital make-up of the electronic states", "method": {"name": "r²SCAN, with Löwdin's projections of the states", "program": "our DFT code", "known_error": "In our tests on 61 crystals, our DFT code and VASP agreed within 0.05 eV on a centre and 1 point on a share nine times in ten, but another choice of orbitals often changes a share by 10 to 60% of itself, and typically moves a centre by 0.1 eV, or by 0.3 for an early metal's d and 0.7 for a metal's p."}, "notes": ["Our DFT code projects the states on free atoms' orbitals, made orthogonal by Löwdin's method, and our own script averages over energy, so counts and shares are approximate.", "A shell's centre is the mean energy of the middle 80% of its filled states, over all its element's atoms, and its marks are the means around their 10% and 90% points. Its count includes its share of the bonds, so a formally empty shell has one too.", "What a shell has below the lowest energy that is counted, as in the 2s bands of N, O and F, is left out, so its count can be short.", "Energies are from the valence-band top, and states are counted down to −12 eV, or −17 for K 3p and Bi 6s. A shell may have gaps between its marks, so its centre is a mean and needn't be a level. Weight in a distant band can pull a mark far out, and the centre too.", "The shares of the highest filled and the lowest empty state are means over any states that are degenerate with them. Those within 0.3 eV can differ, since a flatter band nearby can outweigh that state.", "These states are calculated without spin–orbit coupling, which would split Bi 6p.", "The remaining notes are on the crystal's structure and ground state.", "r²SCAN puts Cu's and Ag's filled d levels too high, so such a compound's gap is typically 1 to 2 eV too narrow, and can close.", "With spin–orbit coupling a gap in r²SCAN is usually too narrow, so it needn't be nearer the real one than the gap without."], "caution": "Some of these results are doubtful; see the notes after them.", "values": {"filled_shells": {"K 3p": {"electrons_per_atom": 6.0, "centre_eV": -11.73, "lower_mark_eV": -11.8, "upper_mark_eV": -11.7}, "Ag 4d": {"electrons_per_atom": 9.9, "centre_eV": -0.9, "lower_mark_eV": -2.9, "upper_mark_eV": -0.3}, "Bi 6s": {"electrons_per_atom": 1.9, "centre_eV": -8.02, "lower_mark_eV": -10.0, "upper_mark_eV": -1.1}, "Bi 6p": {"electrons_per_atom": 1.0, "centre_eV": -4.89, "lower_mark_eV": -5.6, "upper_mark_eV": -3.3}, "F 2p": {"electrons_per_atom": 5.7, "centre_eV": -3.56, "lower_mark_eV": -5.0, "upper_mark_eV": -2.0}}, "shares_within_0.3_eV_of_the_valence_band_top_percent": {"Ag 4d": 61, "F 2p": 31, "Bi 6s": 6, "the rest": 2}, "shares_within_0.3_eV_of_the_conduction_band_bottom_percent": {"Bi 6p": 23, "F 2p": 10, "Bi 6s": 1, "the rest": 66}, "shares_of_the_highest_filled_state_percent": {"Ag 4d": 52, "F 2p": 37, "Bi 6s": 9, "the rest": 1}, "shares_of_the_lowest_empty_state_percent": {"Bi 6p": 25, "F 2p": 9, "the rest": 66}}, "structure": {"cell": {"a": 6.905, "b": 10.811, "c": 8.114, "beta": 100.68}, "sites": [["K", "4e", 0, 0.3526, 0.25], ["Ag", "4e", 0, 0.6612, 0.25], ["Bi", "4a", 0, 0, 0], ["F", "4e", 0, 0.1008, 0.25], ["F", "8f", 0.1312, 0.1736, 0.6215], ["F", "8f", 0.1856, 0.4339, 0.9814]], "relaxed_in": "r²SCAN", "starting_structure": "a calculated one from the Alexandria database"}, "ground_state": {"method": "r²SCAN", "program": "our DFT code", "energy_above_hull_meV_per_atom": 112, "magnetic_order": "none"}, "notes_on_the_results": {"notes": ["The highest energy at which K 3p holds most of the states is −11.64 eV, and the next band begins 1.55 eV above that.", "The rest of the states lies in shells that aren't named, such as most elements' outer s, or in no orbital, as between the atoms. At the conduction-band bottom it is so large that the named shells are a poor description. Most metals' empty p shells aren't projected on, so their neighbours' counts and shares take in part of that weight."]}, "run_times": {"this_property": ["Our DFT code, r²SCAN single point with density of states (16 atoms, 100 k-points, 700-point k-mesh for the density of states): 50 s on 16 vCPUs (Intel Xeon)."]}}